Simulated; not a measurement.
{"formula": "GeS", "space_group": "Pnma", "property": "the gap and the moments in HISS, a hybrid with two range separations", "method": {"name": "a middle-range hybrid, starting from the crystal as relaxed in r²SCAN+rVV10", "program": "dft", "run_in": "HISS", "in_general": "HISS has exact exchange only at middle range (Lucero et al., 2012). Spin–orbit coupling and zero-point motion are left out. Allowing for those, in our tests it usually beat HSE06 in main-group semiconductors above 1.5 eV (tetrahedral ones mostly within 0.3), copper and silver halides, and wide-gap ionic crystals, though there it stays too narrow. Narrower gaps were too wide, and transition-metal oxides' by up to 3 eV. The DFT code gives the levels and the moments, and our own scripts find the band edges among them.", "caveats": ["The authors of HISS fitted its three parameters partly to the band gaps of a small set of solids, and this crystal may have been among them."]}, "notes": ["The DFT code calculated the crystal as relaxed in r²SCAN+rVV10, with no atom moved, in HISS, which has exact exchange only at middle range, on PBE: at most 36%, where two electrons are 0.8 Å apart, and none where they meet or are far apart."], "values": {"band_gap_by_HISS_in_eV": 1.94, "excess_of_the_least_direct_gap_over_the_band_gap_by_HISS_in_eV": 0}, "structure": {"cell": {"a": 10.574, "b": 3.604, "c": 4.424}, "sites": [["Ge", "4c", 0.1244, 0.25, 0.1302], ["S", "4c", 0.3476, 0.25, 0.9902]], "relaxed_in": "r²SCAN+rVV10", "starting_structure": "a measured one from the Crystallography Open Database"}, "notes_on_the_results": {"notes": ["Band gap (HISS): 1.94 eV, direct, at Γ. r²SCAN+rVV10's own gap is 1.29 eV, and direct."]}, "run_times": {"this_calculation": ["HISS single point with band energies (8 atoms, 96 k-points, bands at 5 k-points): 66 s on 16 vCPUs (AMD EPYC)."]}}